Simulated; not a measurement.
{"property": "core-level binding energies and their shifts (XPS)", "surface": "bare W(110)", "species": "SiMe3Cl (chlorotrimethylsilane), adsorbed whole. Its Cl is bonded to 1 W of the surface.", "structure_from": "r²SCAN+rVV10 in our DFT code relaxed it, after a search with a learned potential. It's the lowest structure found in which the adsorbate stays whole, but the search also met a lower product of a reaction. In that functional it lies at -0.79 eV from the clean slab and the free adsorbate.", "series": ["Core levels after adsorption of trimethylsilyl compounds, Me3SiX, on bare W(110), changing the group X", "Core levels after adsorption of the methylchlorosilanes on bare W(110), changing the number of Cl", "Core levels after adsorption of SiMe3Cl on the close-packed faces of bare metals, changing the metal", "Core levels after adsorption of SiMe3Cl on the metals, nitrides and oxides that meet in selective deposition, changing the surface"], "slab": "The slab was cut from the bulk crystal, with 4 atomic layers. The lowest 2 are held at the bulk's places. Here its cell has 64 W, Si, 3 C, 9 H and Cl in all, on 1.13 nm², which makes 0.88 of the added species per nm².", "definition": "A binding energy is the energy that takes one electron out of that atom's core shell, with the other electrons relaxed and the nuclei held, as in the main line of an X-ray photoelectron spectrum (XPS). It counts from the Fermi level. For a shift from a gas, the clean face's work function is added. A shift is this line less the other, so that a positive one is a higher binding energy. Its initial-state part is the change in the depth of the shell's Kohn–Sham level without a hole, and its final-state part is the rest, which is negative where the hole is better screened. Satellites, multiplets and vibrations are left out.", "method": "Plane-wave PAW DFT in VASP 6.6.1, in r²SCAN, RPBE and PBEsol, all on that one structure, with a cutoff of 450 eV, real-space projectors, Gaussian smearing of 0.15 eV, a Γ-centred 3×3 mesh, and the Coulomb kernel cut off across the vacuum. The PAW files are W_sv_GW, Si_GW, C, H and Cl_GW. Each energy is the difference of two self-consistent total energies, with and without the hole (ΔSCF). The hole is spherical and has no spin, and the rest of the core is frozen. The runs have no spin. The electron goes to the Fermi level. Our own classical correction, for a charge and its mirror image with the calculated dipole, takes out the repulsion of the hole's periodic images. Charges are Bader's, from critic2, and count the hole's own. They're only a rough guide to a shift, since a hole makes its atom's basin swell, and the border between two atoms of one element moves easily. So a species' gain of Bader electrons overstates what the hole draws from the slab, most of all where its atom is bonded to the surface. A bond here is a distance within about 0.4 Å of the sum of two covalent radii.", "scale": "The calculation gives only differences, so each functional is made to match one measured line of each element, which no shift depends on: Si 2p3/2 at 107.1 eV in SiH4 gas (our estimate from the 107.3 eV that Ozaki et al., 2016 give for Si 2p, which we take for the doublet's centre); Cl 2p3/2 at 207.39 eV in HCl gas (as given by Beach, 1985); C 1s at 290.84 eV in CH4 gas (as given by Wang and Chong, 2025); W 4f7/2 at 31.4 eV from the Fermi level in tungsten (as given by the X-Ray Data Booklet).", "known_errors": "Our lab check was on faces of metals, clean and with atoms or small molecules. r²SCAN missed 19 measured shifts of the substrate's own top atoms by 0.07 eV on average, or 20% of their mean size (RPBE by 0.06 eV and PBEsol by 0.06 eV), and by 0.1 at most, and had the right sign in 15 of the 15 of 0.2 eV or more. It missed 34 binding energies by 0.20 eV on average, or 0.05% (RPBE by 0.26 eV and PBEsol by 0.27 eV), and by 0.7 at most. In a change of those from one species or surface to another it missed by 0.29 eV, or 23% of the changes' mean size. That met our own marks. It had no case like this one, with such a species on this sort of substrate, so these values' errors may be larger. On the molecules by which we chose the PAW files, r²SCAN's shifts differed on average from those of all-electron PySCF, whose whole core relaxes, by 0.18 eV for Si (7%; 6 molecules; 0.11 eV in the final-state part alone), 0.09 eV for Cl (3%; 7 molecules; 0.03 eV in the final-state part alone), 0.05 eV for C (1%; 10 molecules; 0.03 eV in the final-state part alone) and 0.07 eV for W (1%; 4 molecules; 0.03 eV in the final-state part alone). In tests on Al, Cu or Ru, a line moved by 0.02 eV on average and 0.07 at most with the holes twice as far apart, at the same coverage (6 holes, in PBEsol); by 0.01 eV on average and 0.02 at most with a finer k-mesh (6 holes, in PBEsol); by 0.04 eV on average and 0.14 at most with a cutoff of 600 eV and exact projectors (6 holes, in r²SCAN). At the top of a tall species the holes' distance moved one by 0.11 eV. No thicker slab of a metal was tested. No shift of a surface species from a free molecule was checked against measurements, and such a one also has the error of the face's vacuum level. The lines are for this coverage, and include the field of the species in the other cells. In three PBEsol tests outside metals, a quarter of the coverage moved a line by 0.14 to 0.37 eV, or 14 to 27% of the species' change to the vacuum level. A line also depends on its structure: bonds 0.02 Å shorter moved one molecule's Hf 4f by 0.22 eV.", "substrate": {"about": "Its own lines are of a hole in a supercell of 64 atoms of the bulk crystal, at the slab's calculated lattice. The scales' crystals have lattices of their own, so even a pure metal's line can differ a little from the one that sets its scale.", "binding_energy_eV": {"W 4f7/2": {"r²SCAN": 31.39, "RPBE": 31.39, "PBEsol": 31.39}}, "clean_face's_work_function_eV": {"r²SCAN": 4.92, "RPBE": 4.68, "PBEsol": 4.92}, "work_function_with_the_species_in_r²SCAN_eV": 3.69}, "lines": [{"line": "Si 2p3/2", "atom": "Si1", "which_is": "Si in SiMe3Cl, bonded to 3 C and Cl", "atoms_like_it_with_itself": 1, "bond_lengths_ang": {"C": [1.85, 1.85, 1.86], "Cl": [2.15]}, "height_over_the_clean_face's_outermost_heavy_atom_ang": 4.0, "doubt": "The hole draws much of an electron from the slab, although it lies over 4 Å above the surface. That state may be weak in a spectrum, whose main line would then lie higher.", "binding_energy_eV": {"r²SCAN": 101.42, "RPBE": 101.34, "PBEsol": 101.29}, "shifts": [{"from": "free SiMe3Cl's Si bonded to 3 C and Cl", "eV": {"r²SCAN": -0.58, "RPBE": -0.79, "PBEsol": -0.69}, "initial-state_part_in_r²SCAN_eV": 1.45, "final-state_part_in_r²SCAN_eV": -2.03}], "in_r²SCAN": {"bader_charge_without_and_with_the_hole_e": [2.78, 1.79], "species'_gain_of_bader_electrons_with_the_hole": 0.55, "correction_for_the_hole's_images_already_included_eV": -0.08}}, {"line": "Cl 2p3/2", "atom": "Cl2", "which_is": "Cl in SiMe3Cl, bonded to Si, and to W of the surface", "atoms_like_it_with_itself": 1, "bond_lengths_ang": {"Si": [2.15], "surface W": [2.64]}, "height_over_the_clean_face's_outermost_heavy_atom_ang": 2.7, "binding_energy_eV": {"r²SCAN": 199.94, "RPBE": 199.94, "PBEsol": 199.9}, "shifts": [{"from": "free SiMe3Cl's Cl bonded to Si", "eV": {"r²SCAN": -0.46, "RPBE": -0.63, "PBEsol": -0.51}, "initial-state_part_in_r²SCAN_eV": 2.13, "final-state_part_in_r²SCAN_eV": -2.59}], "in_r²SCAN": {"bader_charge_without_and_with_the_hole_e": [-0.78, -0.15], "species'_gain_of_bader_electrons_with_the_hole": 0.36, "correction_for_the_hole's_images_already_included_eV": -0.04}}, {"line": "C 1s", "atom": "C3", "which_is": "C in SiMe3Cl, bonded to 3 H and Si", "atoms_like_it_with_itself": 3, "bond_lengths_ang": {"H": [1.09, 1.1, 1.1], "Si": [1.85]}, "height_over_the_clean_face's_outermost_heavy_atom_ang": 3.6, "binding_energy_eV": {"r²SCAN": 284.38, "RPBE": 284.42, "PBEsol": 284.35}, "shifts": [{"from": "free SiMe3Cl's C bonded to 3 H and Si", "eV": {"r²SCAN": -0.85, "RPBE": -1.01, "PBEsol": -0.93}, "initial-state_part_in_r²SCAN_eV": 1.24, "final-state_part_in_r²SCAN_eV": -2.09}], "in_r²SCAN": {"bader_charge_without_and_with_the_hole_e": [-0.73, -1.46], "species'_gain_of_bader_electrons_with_the_hole": 0.34, "range_of_the_like_atoms'_initial-state_shifts_from_this_one_eV": [-0.05, 0.1], "correction_for_the_hole's_images_already_included_eV": -0.09}}, {"line": "W 4f7/2", "atom": "W4", "which_is": "surface W bonded to 10 W, and to Cl of the species", "atoms_like_it_with_itself": 1, "bond_lengths_ang": {"W": "2.75 to 3.18", "species Cl": [2.64]}, "height_over_the_clean_face's_outermost_heavy_atom_ang": 0.1, "binding_energy_eV": {"r²SCAN": 31.28, "RPBE": 31.28, "PBEsol": 31.3}, "shifts": [{"from": "the substrate's own line", "eV": {"r²SCAN": -0.11, "RPBE": -0.11, "PBEsol": -0.09}, "initial-state_part_in_r²SCAN_eV": 0.09, "final-state_part_in_r²SCAN_eV": -0.2}], "in_r²SCAN": {"bader_charge_without_and_with_the_hole_e": [0.11, -0.46], "correction_for_the_hole's_images_already_included_eV": 0.0}}], "agreement_of_the_functionals": {"shifts_whose_sign_they_agree_on": 3, "shifts_whose_sign_they_disagree_on": 0, "other_shifts_within_0.1_eV_of_zero_in_one_or_more": 1, "their_mean_span": "0.14 eV, or 28% of the shifts' mean size"}, "clean_face's_top_atoms'_binding_energies_in_r²SCAN_eV": ["W bonded to 10 W, 0.0 Å deep: 31.16", "W bonded to 14 W, 2.2 Å deep: 31.40"], "structure": {"about": "In Å, with z along the outward normal. The atoms with lines are numbered, and the rest of the species and the slab's nearest atoms follow.", "cell_ang": [[10.951, 0.0, 0.0], [-3.65, 10.325, 0.0], [0.0, 0.0, 24.0]], "atoms": ["Si1 0.00 0.00 0.00", "Cl2 1.49 0.83 -1.30", "C3 -0.24 -1.78 -0.43", "W4 1.26 0.70 -3.93", "C -1.53 1.02 -0.20", "H -2.28 0.71 0.53", "H -1.32 2.09 -0.06", "H -1.98 0.90 -1.19", "C 0.80 0.22 1.66", "H 0.13 -0.14 2.45", "H 1.73 -0.34 1.73", "H 1.02 1.27 1.86", "H 0.70 -2.30 -0.60", "H -0.76 -2.29 0.39", "H -0.87 -1.91 -1.32", "W -0.57 -1.89 -4.02", "W 0.35 -0.58 -6.18", "W 2.18 1.99 -6.18", "W -1.49 0.70 -4.04", "W 2.18 -1.89 -4.04", "W 0.35 3.30 -4.03", "W 4.02 0.71 -4.04", "W -0.55 1.99 -6.18", "W 3.08 -0.58 -6.18", "W 3.10 3.30 -4.03"]}, "run_times": ["the ground state of a slab in VASP, in PBEsol and then RPBE and then r²SCAN (78 atoms): 6,526 s on 16 vCPUs (AMD EPYC).", "a core hole of a slab in VASP, in PBEsol and then RPBE and then r²SCAN, 4 runs (78 atoms): 3,951 to 8,348 s each on 16 vCPUs (AMD EPYC, Intel Xeon)."]}